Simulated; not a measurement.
{"film": "amorphous In–Ga–Zn oxide (In:Ga:Zn = 2:1:1)", "defect": "one added H", "method": "Plane-wave PAW DFT in VASP 6.6.1, with the potentials In_d, Ga_d_GW, Zn, O and H, at 450 eV, in a periodic amorphous cell of about 72 metal atoms, made self-consistent at the one k-point (¼, ¼, ¼). Each run begins with a rough one in PBEsol, which in a charged cell gives a BRMIX warning, as it starts from neutral atoms. Every run is a single point at a structure that r²SCAN relaxed in our DFT code, in a cell that a learned potential had quenched. A defect's structure is a minimum from a search about one site. It needn't be the lowest there, nor its charge the stable one. The cell has one defect for about 100 O, and a uniform background cancels any charge. Its O are matched to the perfect film's by the least movement, which also names any vacant site, and a distance from the defect is from the nearest of that site and its H. r²SCAN and LAK are meta-GGAs, and HSE06 is a screened hybrid. A quadrupole coupling, as NMR sees it, is C_Q = eQV_zz/h, where V_zz is the largest principal value in size of the electric field gradient at the nucleus, with the atoms at rest and no spin. η is that tensor's asymmetry, from 0 to 1, and near 1 the sign of C_Q means little. Q is 2.85783 for ²H, −25.58 for ¹⁷O, 772 for ¹¹⁵In, 107 for ⁷¹Ga and 122 for ⁶⁷Zn, in mb (Pyykkö, Mol. Phys. 116, 1328, 2018), the last good to 8%. The cores are frozen, so their polarisation is left out. The atoms described are any H, any hydroxyl's O, the nearest metal to any H on metal and, where electrons are trapped, the nearby metal or pair of metals whose spheres gain most s electrons in r²SCAN. Beside an H, those must also match the metals that hold the electrons in our DFT code. If that leaves no O or no metal, the most changed one is added, which is that within 4 Å whose 1s level the defect moves most, up or down. In, Ga and Zn count as bonded to O within 2.65, 2.35 and 2.5 Å, and to H within 2.45, 2.2 and 2.25, and H to O within 1.3.", "film's_making": "The film is modelled by 8 cubic, periodic and stoichiometric cells of 171 atoms, with no surface and no hydrogen of their own. A learned potential cooled each from a melt, at 10 K/ps from 1,900 to 700 K, at no pressure. r²SCAN relaxed the cells to zero pressure, though a cube keeps a shear stress of about 1 GPa, and aged them: it put a vacancy (neutral, and +2) or a proton at each O, or a hydride beside each metal atom, relaxed, undid that and relaxed again, and kept any form that was over 0.04 eV lower with no O–O or metal–metal bond. A wider search can still find lower ones. A sputtered or ALD film isn't made so, and its structure may differ.", "known_errors": "Against PySCF's r²SCAN with all electrons in 11 small molecules, the gradients at In, Ga and Zn were on average 10 to 12% too small with the usual potentials, and 2 to 4% with semicore ones, which free the next s and p shells. With either they were about 4% too small at O, and 3% too large at H. In four cells of amorphous InGaZnO₄, semicore potentials raised In's by 10%, Ga's by 9% and Zn's by 4%. No value here is corrected for that. In five defects' cells with the usual potentials, a cutoff of 600 eV or four k-points moved an element's in r²SCAN by under 1% on average. No larger cell was tried, and no second code has repeated a film.", "lab_check": "Against seven measured couplings of Zn, Ga and O in crystalline oxides and hydroxides, r²SCAN's median miss was 20%, which misses our bar of 15%, LAK's 20% and HSE06's 18%. r²SCAN's were 20 to 26% too small at three Ga, 43% at the one Zn, and up to 17% too large at three O. With semicore potentials, which we tried afterwards, its median miss was 18%. We found none at In or H, or in a film.", "series": "Quadrupole couplings: added H atoms in amorphous In–Ga–Zn oxide (In:Ga:Zn = 2:1:1)", "cell": {"name": "cell 7, site 90", "atoms_with_no_defect": "In36 Ga18 Zn18 O99", "side_Å": 13.11, "film's_density_g/cm³": 6.1}, "charge": "−1", "hydrogen_is": "a hydroxyl", "atoms_within_4_Å_of_the_defect_or_described_below,_by_their_numbers_in_this_cell,_xyz_in_Å": "H 171: 0.00 0.00 0.00; O 157: 0.97 -0.12 0.04; O 163: -2.02 -0.12 0.25; O 142: 0.05 1.56 1.97; In 20: 1.63 1.88 0.48; In 29: 1.26 -1.67 1.65; Zn 56: -1.78 -2.02 0.34; O 90: -1.18 0.99 -2.27; O 78: -0.87 -1.68 2.01; In 19: 1.63 -1.48 -1.76; Ga 39: -2.57 1.05 -1.02; In 2: -1.78 0.35 2.37; O 82: 1.68 -2.75 -0.08; Ga 40: -0.48 -0.55 -3.25; O 109: 1.43 2.65 -1.50; O 154: 2.59 -0.46 2.78; O 141: 3.55 -0.67 -1.42; O 138: -2.03 -3.26 -1.05", "about_this_form": ["Its H is bonded as at charge +1, and metals nearby trap the two further electrons. Except in Ga-rich films with no In, such forms nearly always lie over their site's form at +1 in HSE06, even with the Fermi level at the conduction edge.", "The film doesn't go back once this defect is undone, so its changes include a lasting rearrangement."], "nuclei": [{"nucleus": "²H of atom 171", "is": "a hydroxyl's H", "neighbours_(and_how_many_O_each_metal_has)": "nearest O at 0.981 and 2.04 Å; its O has In at 2.15 Å (5 O), In at 2.25 Å (5 O), In at 2.35 Å (4 O)", "C_Q_MHz": {"r²SCAN": 0.249, "LAK": 0.248, "HSE06": 0.25}, "η": {"r²SCAN": 0.05, "LAK": 0.05, "HSE06": 0.06}}, {"nucleus": "¹⁷O of atom 157", "is": "a hydroxyl's O", "neighbours_(and_how_many_O_each_metal_has)": "In at 2.15 Å (5 O), In at 2.25 Å (5 O), In at 2.35 Å (4 O); H at 0.981 Å", "from_the_defect_Å": 0.98, "in_the_perfect_film": "Ga at 1.84 Å (4 O), In at 2.02 Å (5 O), Zn at 2.06 Å (4 O)", "moved_from_there_Å": 2.36, "in_the_perfect_film_in_r²SCAN": {"C_Q_MHz": 6.09, "η": 0.21}, "C_Q_MHz": {"r²SCAN": -5.64, "LAK": -6.01, "HSE06": -5.59}, "η": {"r²SCAN": 0.49, "LAK": 0.45, "HSE06": 0.52}}, {"nucleus": "¹¹⁵In of atom 19", "is": "a metal with a share of the trapped electrons", "neighbours": "O at 2.11, 2.11, 2.35 and 2.43 Å; nearest metal Ga at 2.74 Å", "from_the_defect_Å": 2.82, "in_the_perfect_film": "O at 2.02, 2.04, 2.11, 2.16 and 2.45 Å; nearest metal Ga at 3.09 Å", "moved_from_there_Å": 0.37, "s_electrons_gained_in_r²SCAN": 0.12, "in_the_perfect_film_in_r²SCAN": {"C_Q_MHz": -234, "η": 0.38}, "C_Q_MHz": {"r²SCAN": -366, "LAK": -379, "HSE06": -391}, "η": {"r²SCAN": 0.58, "LAK": 0.56, "HSE06": 0.57}}, {"nucleus": "⁷¹Ga of atom 40", "is": "a metal with a share of the trapped electrons", "neighbours": "O at 1.85, 1.87 and 1.96 Å; nearest metal In at 2.74 Å", "from_the_defect_Å": 3.33, "in_the_perfect_film": "O at 1.83, 1.84, 1.84 and 1.90 Å; nearest metal In at 3.19 Å", "moved_from_there_Å": 0.39, "s_electrons_gained_in_r²SCAN": 0.06, "in_the_perfect_film_in_r²SCAN": {"C_Q_MHz": 18.5, "η": 0.88}, "C_Q_MHz": {"r²SCAN": -15.7, "LAK": -17.2, "HSE06": -16.1}, "η": {"r²SCAN": 0.96, "LAK": 0.89, "HSE06": 0.97}}], "other_atoms_within_4_Å": {"columns": "the atom (and its neighbours), its distance from the defect in Å, C_Q in MHz in the perfect film in r²SCAN, the same here in r²SCAN, LAK and HSE06, and η here in r²SCAN", "rows": ["O 163 (InGaZn) 2.04 5.28 4.09 3.77 4.26 0.50", "O 142 (In3Ga, was In4) 2.51 3.67 1.29 1.22 1.32 0.49", "In 20 (5 O, was 4 O) 2.53 204 141 138 148 0.49", "In 29 (5 O) 2.66 -173 188 186 200 0.91", "Zn 56 (3 O, was 4 O) 2.71 -19.0 46.3 47.0 47.2 0.51", "O 90 (InGa2) 2.75 6.50 6.03 5.62 6.28 0.23", "O 78 (In3Zn) 2.76 2.95 3.22 3.13 3.25 0.17", "Ga 39 (4 O) 2.96 -16.0 -12.8 -12.6 -13.1 0.59", "In 2 (6 O) 2.99 149 95 94 100 0.52", "O 82 (In3) 3.22 5.91 5.25 4.74 5.60 0.68", "O 109 (In3Zn, was In3) 3.37 -4.88 -2.59 -2.37 -2.83 0.68", "O 154 (In3) 3.83 5.60 4.88 4.48 5.19 0.63", "O 141 (InGaZn) 3.88 4.63 5.53 5.15 5.74 0.01", "O 138 (GaZn2) 3.98 5.33 5.69 5.29 5.86 0.32"]}, "run_times": ["r²SCAN ground state, with core levels and field gradients, in VASP, 2 runs (171 to 172 atoms): 432 to 644 s each on 16 vCPUs (AMD EPYC, Intel Xeon).", "LAK ground state, with core levels and field gradients, in VASP (172 atoms): 823 s on 16 vCPUs (AMD EPYC).", "HSE06 ground state, with core levels and field gradients, in VASP (172 atoms): 3,690 s on 16 vCPUs (Intel Xeon)."]}